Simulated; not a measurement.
{"property": "core-level binding energies and their shifts (XPS)", "surface": "bare Pt(111)", "species": "What this step leaves on the surface.", "step": "Further dissociation, on bare Pt(111): first WCl₅ dissociates at its bond to Cl; and in this step the fragment gives Cl to the face", "equation": "WCl₄* → WCl₃* + Cl*", "notation": "A star marks what is bound to the surface.", "molecules": ["WCl₅, tungsten pentachloride"], "structure_from": "r²SCAN+rVV10 in our DFT code relaxed it, after a search with a learned potential. In that functional the step's energy is -0.08 eV, where a negative one is downhill. That doesn't show that the step occurs, and the product may have lower forms.", "series": ["Core levels after a step on several surfaces: first WCl₅ dissociates at its bond to Cl; and in this step the fragment gives Cl to the face, changing the surface", "Core levels after a step on bare Pt(111): first MCl₅ dissociates at its bond to Cl; and in this step the fragment gives Cl to the face, changing the central atom M", "Core levels after a step on bare Pt(111): WCl₅ loses one Cl after another, the first as it arrives from the gas, changing the number of ligands already lost"], "slab": "The slab was cut from the bulk crystal, with 4 atomic layers. The lowest 2 are held at the bulk's places. Here its cell has 64 Pt, W and 5 Cl in all, on 1.07 nm², which makes 0.94 of the added species per nm².", "definition": "A binding energy is the energy that takes one electron out of that atom's core shell, with the other electrons relaxed and the nuclei held, as in the main line of an X-ray photoelectron spectrum (XPS). It counts from the Fermi level. For a shift from a gas, the clean face's work function is added. A shift is this line less the other, so that a positive one is a higher binding energy. Its initial-state part is the change in the depth of the shell's Kohn–Sham level without a hole, and its final-state part is the rest, which is negative where the hole is better screened. Satellites, multiplets and vibrations are left out.", "method": "Plane-wave PAW DFT in VASP 6.6.1, in r²SCAN, RPBE and PBEsol, all on that one structure, with a cutoff of 450 eV, real-space projectors, Gaussian smearing of 0.15 eV, a Γ-centred 3×3 mesh, and the Coulomb kernel cut off across the vacuum. The PAW files are Pt, W_sv_GW and Cl_GW. Each energy is the difference of two self-consistent total energies, with and without the hole (ΔSCF). The hole is spherical and has no spin, and the rest of the core is frozen. The runs have no spin. The electron goes to the Fermi level. Our own classical correction, for a charge and its mirror image with the calculated dipole, takes out the repulsion of the hole's periodic images. Charges are Bader's, from critic2, and count the hole's own. They're only a rough guide to a shift, since a hole makes its atom's basin swell, and the border between two atoms of one element moves easily. So a species' gain of Bader electrons overstates what the hole draws from the slab, most of all where its atom is bonded to the surface. A bond here is a distance within about 0.4 Å of the sum of two covalent radii.", "scale": "The calculation gives only differences, so each functional is made to match one measured line of each element, which no shift depends on: W 4f7/2 at 31.4 eV from the Fermi level in tungsten (as given by the X-Ray Data Booklet); Cl 2p3/2 at 207.39 eV in HCl gas (as given by Beach, 1985); Pt 4f7/2 at 71.07 eV from the Fermi level in platinum (as given by NIST Technical Note 1289).", "known_errors": "Our lab check was on faces of metals, clean and with atoms or small molecules. r²SCAN missed 19 measured shifts of the substrate's own top atoms by 0.07 eV on average, or 20% of their mean size (RPBE by 0.06 eV and PBEsol by 0.06 eV), and by 0.1 at most, and had the right sign in 15 of the 15 of 0.2 eV or more. It missed 34 binding energies by 0.20 eV on average, or 0.05% (RPBE by 0.26 eV and PBEsol by 0.27 eV), and by 0.7 at most. In a change of those from one species or surface to another it missed by 0.29 eV, or 23% of the changes' mean size. That met our own marks. It had no case like this one, with such a species on this sort of substrate, so these values' errors may be larger. A transition metal's own line in a compound is less sure: r²SCAN missed 6 measured shifts of Ti, Cr, Fe and Co between gases by 0.45 eV on average, or 18% (HSE06 by 0.30 eV). The scale of W is set in a metallic crystal, and carries over to other materials less well. On such scales r²SCAN's binding energies of gases were off from measurements by -0.1 to +0.1 eV for Sn, -1.2 to -0.3 eV for Ti, -1.1 to -0.3 eV for Cr, +0.3 to +0.4 eV for Fe and +0.2 to +0.9 eV for Co (at most 0.3%), and no other element was tested. A distance between such a line and another element's has that error too, and shifts between like compounds should be surer. On the molecules by which we chose the PAW files, r²SCAN's shifts differed on average from those of all-electron PySCF, whose whole core relaxes, by 0.07 eV for W (1%; 4 molecules; 0.03 eV in the final-state part alone), 0.09 eV for Cl (3%; 7 molecules; 0.03 eV in the final-state part alone) and 0.03 eV for Pt (2%; 3 molecules; 0.05 eV in the final-state part alone). In tests on Al, Cu or Ru, a line moved by 0.02 eV on average and 0.07 at most with the holes twice as far apart, at the same coverage (6 holes, in PBEsol); by 0.01 eV on average and 0.02 at most with a finer k-mesh (6 holes, in PBEsol); by 0.04 eV on average and 0.14 at most with a cutoff of 600 eV and exact projectors (6 holes, in r²SCAN). At the top of a tall species the holes' distance moved one by 0.11 eV. No thicker slab of a metal was tested. No shift of a surface species from a free molecule was checked against measurements, and such a one also has the error of the face's vacuum level. The lines are for this coverage, and include the field of the species in the other cells. In three PBEsol tests outside metals, a quarter of the coverage moved a line by 0.14 to 0.37 eV, or 14 to 27% of the species' change to the vacuum level. A line also depends on its structure: bonds 0.02 Å shorter moved one molecule's Hf 4f by 0.22 eV.", "doubts_on_the_structure": ["The program warned of the electronic state or energy of the path's end (unconfirmed nonmagnetic state)."], "substrate": {"about": "Its own lines are of a hole in a supercell of 64 atoms of the bulk crystal, at the slab's calculated lattice. The scales' crystals have lattices of their own, so even a pure metal's line can differ a little from the one that sets its scale.", "binding_energy_eV": {"Pt 4f7/2": {"r²SCAN": 71.06, "RPBE": 71.06, "PBEsol": 71.06}}, "clean_face's_work_function_eV": {"r²SCAN": 5.79, "RPBE": 5.53, "PBEsol": 5.84}, "work_function_with_the_species_in_r²SCAN_eV": 5.45}, "lines": [{"line": "W 4f7/2", "atom": "W1", "which_is": "W in Cl3W, bonded to 3 Cl, and to 3 Pt of the surface", "atoms_like_it_with_itself": 1, "bond_lengths_ang": {"Cl": [2.27, 2.27, 2.27], "surface Pt": [2.55, 2.55, 2.55]}, "height_over_the_clean_face's_outermost_heavy_atom_ang": 2.1, "binding_energy_eV": {"r²SCAN": 33.14, "RPBE": 33.0, "PBEsol": 32.98}, "shifts": [{"from": "free WF6's W bonded to 6 F", "eV": {"r²SCAN": -6.94, "RPBE": -6.65, "PBEsol": -6.37}, "initial-state_part_in_r²SCAN_eV": -2.55, "final-state_part_in_r²SCAN_eV": -4.39}], "in_r²SCAN": {"bader_charge_without_and_with_the_hole_e": [1.93, 1.44], "species'_gain_of_bader_electrons_with_the_hole": 1.28, "correction_for_the_hole's_images_already_included_eV": 0.0}}, {"line": "Cl 2p3/2", "atom": "Cl2", "which_is": "Cl, bonded to 3 Pt of the surface", "atoms_like_it_with_itself": 2, "bond_lengths_ang": {"surface Pt": [2.46, 2.5, 2.5]}, "height_over_the_clean_face's_outermost_heavy_atom_ang": 1.8, "binding_energy_eV": {"r²SCAN": 198.3, "RPBE": 198.4, "PBEsol": 198.45}, "shifts": [{"from": "free HCl's Cl bonded to H", "eV": {"r²SCAN": -3.31, "RPBE": -3.46, "PBEsol": -3.1}, "initial-state_part_in_r²SCAN_eV": 1.59, "final-state_part_in_r²SCAN_eV": -4.9}], "in_r²SCAN": {"bader_charge_without_and_with_the_hole_e": [-0.31, 0.03], "species'_gain_of_bader_electrons_with_the_hole": 0.71, "correction_for_the_hole's_images_already_included_eV": 0.0}}, {"line": "Cl 2p3/2", "atom": "Cl3", "which_is": "Cl in Cl3W, bonded to W", "atoms_like_it_with_itself": 3, "bond_lengths_ang": {"W": [2.27]}, "height_over_the_clean_face's_outermost_heavy_atom_ang": 3.3, "binding_energy_eV": {"r²SCAN": 198.23, "RPBE": 198.31, "PBEsol": 198.32}, "shifts": [{"from": "free HCl's Cl bonded to H", "eV": {"r²SCAN": -3.37, "RPBE": -3.55, "PBEsol": -3.24}, "initial-state_part_in_r²SCAN_eV": 0.88, "final-state_part_in_r²SCAN_eV": -4.25}], "in_r²SCAN": {"bader_charge_without_and_with_the_hole_e": [-0.44, 0.05], "species'_gain_of_bader_electrons_with_the_hole": 0.82, "correction_for_the_hole's_images_already_included_eV": -0.02}}, {"line": "Pt 4f7/2", "atom": "Pt4", "which_is": "surface Pt bonded to 9 Pt, and to Cl of the species", "atoms_like_it_with_itself": 6, "bond_lengths_ang": {"Pt": "2.70 to 3.02", "species Cl": [2.5]}, "height_over_the_clean_face's_outermost_heavy_atom_ang": 0.0, "binding_energy_eV": {"r²SCAN": 70.94, "RPBE": 70.92, "PBEsol": 70.92}, "shifts": [{"from": "the substrate's own line", "eV": {"r²SCAN": -0.12, "RPBE": -0.14, "PBEsol": -0.14}, "initial-state_part_in_r²SCAN_eV": -0.21, "final-state_part_in_r²SCAN_eV": 0.09}], "in_r²SCAN": {"bader_charge_without_and_with_the_hole_e": [0.06, 0.1], "range_of_the_like_atoms'_initial-state_shifts_from_this_one_eV": [-0.03, 0.03], "correction_for_the_hole's_images_already_included_eV": 0.0}}, {"line": "Pt 4f7/2", "atom": "Pt5", "which_is": "surface Pt bonded to 9 Pt, and to W of the species", "atoms_like_it_with_itself": 3, "bond_lengths_ang": {"Pt": "2.70 to 2.88", "species W": [2.55]}, "height_over_the_clean_face's_outermost_heavy_atom_ang": 0.1, "binding_energy_eV": {"r²SCAN": 71.46, "RPBE": 71.4, "PBEsol": 71.37}, "shifts": [{"from": "the substrate's own line", "eV": {"r²SCAN": 0.4, "RPBE": 0.34, "PBEsol": 0.31}, "initial-state_part_in_r²SCAN_eV": 0.11, "final-state_part_in_r²SCAN_eV": 0.29}], "in_r²SCAN": {"bader_charge_without_and_with_the_hole_e": [-0.16, -0.1], "range_of_the_like_atoms'_initial-state_shifts_from_this_one_eV": [0.0, 0.06], "correction_for_the_hole's_images_already_included_eV": 0.0}}], "agreement_of_the_functionals": {"shifts_whose_sign_they_agree_on": 5, "shifts_whose_sign_they_disagree_on": 0, "their_mean_span": "0.27 eV, or 10% of the shifts' mean size"}, "clean_face's_top_atoms'_binding_energies_in_r²SCAN_eV": ["Pt bonded to 9 Pt, 0.0 Å deep: 70.72", "Pt bonded to 12 Pt, 2.3 Å deep: 71.01"], "structure": {"about": "In Å, with z along the outward normal. The atoms with lines are numbered, and the rest of the species and the slab's nearest atoms follow.", "cell_ang": [[11.102, 0.0, 0.0], [-5.551, 9.615, 0.0], [0.0, 0.0, 21.0]], "atoms": ["W1 0.00 0.00 0.00", "Cl2 -4.19 -2.42 -0.31", "Cl3 -1.69 0.96 1.17", "Pt4 -4.16 -4.15 -2.11", "Pt5 -0.02 -1.61 -1.98", "Cl -0.01 -1.94 1.17", "Cl 2.76 -4.82 -0.33", "Cl 1.67 0.97 1.19", "Pt -2.74 -1.58 -2.12", "Pt 4.20 -3.99 -2.16", "Pt 2.73 -6.54 -2.13", "Pt 1.26 -3.98 -2.13", "Pt -5.67 -1.53 -2.11", "Pt -1.40 0.79 -1.98", "Pt 1.38 0.80 -1.99", "Pt -4.19 -5.60 -4.38", "Pt -2.79 -6.48 -2.10", "Pt -1.44 -4.06 -2.15", "Pt -5.57 -6.47 -2.13", "Pt 2.71 -1.59 -2.13", "Pt -5.60 -3.23 -4.37", "Pt -2.81 -3.22 -4.41", "Pt -0.01 -3.20 -4.36", "Pt -1.45 -0.84 -4.35", "Pt 1.34 -0.81 -4.39"]}, "run_times": ["the ground state of a slab in VASP, in PBEsol and then RPBE and then r²SCAN (70 atoms): 2,435 s on 16 vCPUs (AMD EPYC).", "a core hole of a slab in VASP, in PBEsol and then RPBE and then r²SCAN, 5 runs (70 atoms): 2,805 to 4,628 s each on 16 vCPUs (AMD EPYC, Intel Xeon)."]}